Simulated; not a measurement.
{"material": "amorphous Sb₂₆Ge₁₂S₄₉Se₁₃", "nominal_atomic_percent": {"Ge": 12.0, "S": 49.0, "Sb": 26.0, "Se": 13.0}, "how_its_cells_were_made": "A learned potential (a NEP) cooled 6 melts of about 100 atoms (starting temperature 1200 K) at 0.7 K/ps, under 0.3 GPa, and another, PET-MAD, annealed them. VASP, in r²SCAN+rVV10 without spin, then relaxed each glass's atoms and volume at 0 K. The melts were cooled under a load, which was chosen to bring six trial glasses near their measured densities. So fast a quench leaves more disorder than a real glass has, and the composition may really crystallise or unmix.", "cells": 6, "density": {"method": "The volume that VASP's r²SCAN+rVV10 gave after the learned potential's quench.", "known_error": "It was about 4% under the measured density in 32 chalcogenide glasses and films.", "g_per_cm3": 3.85}, "thermal_conductivity": {"method": "Calculated by the harmonic theory of Allen and Feldman, in r²SCAN+rVV10 without spin, by our plane-wave PAW DFT code. That relaxed each cell's atoms again at its volume, to 0.003 eV/Å, and found its force constants by perturbation theory, at 300 eV and Γ. They were interpolated to 4×4×4 wavevectors, with the long-ranged forces of the Born charges. Those forces are left out in cell 1, where the filled and empty levels at that k-point, which may be a defect's, lie within 0.5 eV, and the levels there are smeared by 0.05 eV. A mode's diffusivity sums its couplings to the others by the heat flux, and we gave that sum's delta function a Gaussian's standard deviation of 0.48 to 0.5 meV, which is four spacings of the lower half of the modes. The modes have Bose–Einstein statistics, and the structure is frozen at every temperature. Anharmonicity, the long free paths of sound waves, any electrons' heat and a film's interfaces are left out.", "known_error": "It usually reads low, and it failed its check on changes. For about 35 chalcogenide glasses and films at room temperature, it gave a median of about 0.75 of the measured value, and 0.6 to 1.15 for eight in ten. Most bulk selenides read about 0.7, as did Ge₂Sb₂Te₅, the best-measured film, while one laboratory's films and two Te-rich glasses mostly read high. It followed the changes among bulk Ge–Ga–Se glasses, but among like tellurides it did worse than assuming none. Other temperatures are unchecked, and many such glasses soften or crystallise below 600 K.", "numerical_tests": "In tests on about ten chalcogenide cells, another k-point moved the value at 300 K by up to 4%, and the recommended 500 eV by about 1% at most. Leaving out the Born charges' forces lowered it by 2 to 6%. VASP's force constants, with our own sum, gave 7% more in one cell. Twice the atoms moved GeSe₂'s by −1 ± 3%.", "cautions": ["Some of these results are doubtful; see the notes after them."], "at_300_k_w_per_m_k": 0.169, "its_standard_error_over_the_cells": 0.005, "by_cell_at_300_k_w_per_m_k": {"1": 0.149, "2": 0.187, "3": 0.173, "4": 0.171, "5": 0.174, "6": 0.16}, "thermal_diffusivity_at_300_k_mm2_per_s": 0.127, "by_temperature_w_per_m_k": {"100 K": 0.143, "150 K": 0.156, "200 K": 0.163, "250 K": 0.167, "300 K": 0.169, "400 K": 0.171, "500 K": 0.172, "600 K": 0.173}, "notes_on_the_results": {"cautions": ["In cells 1, 2, 4 and 6, some interpolated modes away from Γ are imaginary, and are left out."]}}, "minimum_thermal_conductivity": {"method": "Cahill and Pohl's formula, for comparison, with the speeds of sound from Voigt's averages of VASP's r²SCAN+rVV10 elastic constants. For those a learned potential proposed how the ions follow a strain.", "known_error": "It reads high. For about 35 chalcogenides, the value at 300 K was a median 1.3 times the measured one, and 1.1 to 2.1 for eight in ten. Such cells' Young's moduli average about 14% under the measured ones, so the speeds are probably a little low.", "longitudinal_and_transverse_speeds_km_per_s": [2.45, 1.35], "at_300_k_w_per_m_k": 0.3, "at_high_temperature_w_per_m_k": 0.31}, "thermodynamics": {"method": "Our harmonic sums over the same r²SCAN+rVV10 modes of our DFT code, at constant volume.", "known_error": "They weren't checked against measurements. They leave out anharmonicity, expansion, the glass transition and the configurational entropy.", "heat_capacity_j_per_g_k": {"100 K": 0.228, "150 K": 0.284, "200 K": 0.316, "250 K": 0.334, "300 K": 0.346, "400 K": 0.358, "500 K": 0.364, "600 K": 0.368}, "vibrational_entropy_at_300_k_j_per_k_and_mole_of_atoms": 36.6, "zero_point_energy_mev_per_atom": 33.6}, "vibrations": {"method": "Our sums over the same harmonic r²SCAN+rVV10 modes and Allen–Feldman diffusivities of our DFT code, with the cells pooled. A participation ratio is 1 where all atoms share a mode's energy equally.", "known_error": "They weren't checked against measurements. In four cells of various glasses, VASP's wavenumbers agreed within about 5 cm⁻¹ (root mean square). So small a cell describes the lowest band poorly, and overstates a localised mode's participation ratio.", "columns": ["per cent of the modes", "their mean diffusivity in mm²/s", "per cent of the conductivity at 300 K", "their mean participation ratio at Γ", "per cent of the infrared intensity at Γ, by the Born charges of cells 2, 3, 4, 5 and 6"], "by_wavenumber_per_cm": {"0 to 50": [13.0, 0.348, 38.5, 0.37, 1.5], "50 to 100": [20.8, 0.177, 31.2, 0.38, 5.3], "100 to 150": [16.6, 0.096, 13.2, 0.31, 8.4], "150 to 200": [10.9, 0.054, 4.8, 0.18, 11.9], "200 to 250": [6.0, 0.032, 1.5, 0.07, 12.0], "250 to 300": [10.8, 0.067, 5.4, 0.13, 27.0], "300 to 350": [10.4, 0.049, 3.6, 0.11, 15.0], "350 to 400": [8.4, 0.024, 1.3, 0.08, 13.2], "400 to 450": [3.1, 0.022, 0.4, 0.07, 5.7]}}, "dielectric_response": {"method": "Perturbation theory in r²SCAN+rVV10 by our DFT code, on one shifted k-point, with the ions' part from the harmonic modes at Γ. One soft mode can dominate that part in a cell, so these are medians over cells 2, 3, 4, 5 and 6.", "known_error": "These weren't checked against measurements, and defect levels in a quenched cell's gap can inflate them. In 99 chalcogenide cells the electronic constant was a median 6% above that of a method in VASP, and the static one 9%. In cell 2, the program warned that the k-points may be too few for this response.", "electronic_dielectric_constant": 6.8, "static_dielectric_constant": 15.1, "mean_born_charges_e": {"Ge": 2.75, "S": -1.79, "Sb": 2.93, "Se": -1.62}}, "run_times": ["r²SCAN+rVV10 relaxation, perturbation theory and Allen–Feldman sums in our DFT code (100 atoms): 476 s on 16 vCPUs (AMD EPYC).", "r²SCAN+rVV10 relaxation, perturbation theory with a field and Allen–Feldman sums in our DFT code, 5 runs (100 atoms): 690 to 896 s each on 16 vCPUs (AMD EPYC)."]}